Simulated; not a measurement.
{"formula": "MgGaAlSe4", "space_group": "I-4", "property": "lattice thermal conductivity", "of": {"temperature_K": 600}, "method": {"name": "the phonons' Boltzmann equation with three-phonon, four-phonon and isotope scattering, and wave-like tunnelling between branches, on forces from r²SCAN+rVV10", "program": "The DFT code, phono3py 4.13 and FourPhonon 1.3, with our own scripts for the force constants", "known_error": "In our test of r²SCAN near 300 K on 44 crystals that are bonded in three dimensions, it lay typically 13% above single crystals' measured values and 50% above polycrystals', and one in ten was off by a factor of 2."}, "notes": ["Ga and Al are ordered here on sites with like surroundings, over which a real sample may mix them at random. The conductivity is the ordered model's. Scattering by disorder is left out, so the disordered alloy's may be several times lower, above all where it mixes unlike masses.", "The conductivity is a mean over directions, for the perfect lattice as it is at 0 K, whether or not that survives to this temperature.", "The force constants were fitted to the forces in 206 randomly displaced supercells, with Born charges found by perturbation theory with r²SCAN.", "The strongest bonds set the cubic forces' share, which says little of a loosely held atom.", "The carriers' medians are weighted by the heat that each mode carries, and that of the free path needn't be the product of the other two. These medians follow whichever modes still carry the heat, so more scattering can raise them.", "Branches are counted from the lowest at each wavevector.", "The phonons' mesh has 1,694 wavevectors, and a listed mode's share of the heat is that of all its equivalent wavevectors together. The modes nearest Γ also stand for the longer waves that the mesh misses, so their shares, and those of the lowest frequencies, depend on the mesh.", "Tunnelling between branches is in the conductivity, and is left out of the shares of the heat and of the medians.", "Wavevectors q are in the reciprocal axes of the conventional cell.", "The remaining notes are on the crystal's structure and ground state.", "The gap in r²SCAN+rVV10 is typically 20 to 30% too narrow, by our tests."], "values": {"conductivity_W_per_m_K": 3.6, "conductivity_by_axis_W_per_m_K": {"a": 3.2, "b": 3.2, "c": 4.3}, "isotopically_pure_conductivity_W_per_m_K": 3.6, "conductivity_in_100_nm_grains_W_per_m_K": 2.4, "conductivity_by_axis_within_one_100_nm_grain_W_per_m_K": {"a": 2.1, "b": 2.1, "c": 2.9}, "frequency_below_which_heat_is_carried_in_100_nm_grains_cm-1": {"50%": 49, "90%": 103}, "percent_of_heat_by_the_lowest_three_branches_in_100_nm_grains": 77, "lattice_thermal_diffusivity_mm2_per_s": 2.2, "isochoric_heat_capacity_MJ_per_m3_K": 1.61, "heat_carriers": {"median_free_path_nm": 41, "median_speed_km_per_s": 2.3, "median_lifetime_ps": 16, "percent_of_heat_capacity_that_carries_half_the_heat": 1.2}, "frequency_below_which_heat_is_carried_cm-1": {"50%": 40, "90%": 94}, "percent_of_heat_by_frequency_cm-1": {"0 to 20": 20, "20 to 40": 30, "40 to 60": 26, "60 to 80": 9, "80 to 100": 7, "100 to 120": 5, "over 120": 3}, "percent_of_heat_by_branch": {"1": 33, "2": 28, "3": 23, "4": 2, "5": 2, "6": 3, "7 to 21": 9}, "modes_that_carry_the_most_heat": [{"branch": 3, "at": "q = (1/11, 0, 1/7)", "equivalent_wavevectors": 8, "frequency_cm-1": 30, "speed_km_per_s": 4.2, "lifetime_ps": 33, "percent_of_heat": 2.9}, {"branch": 3, "at": "q = (1/11, 0, 0)", "equivalent_wavevectors": 4, "frequency_cm-1": 20, "speed_km_per_s": 3.6, "lifetime_ps": 61, "percent_of_heat": 2.6}, {"branch": 1, "at": "q = (1/11, 0, 0)", "equivalent_wavevectors": 4, "frequency_cm-1": 12, "speed_km_per_s": 2.4, "lifetime_ps": 130, "percent_of_heat": 2.4}, {"branch": 2, "at": "q = (1/11, 0, 1/7)", "equivalent_wavevectors": 8, "frequency_cm-1": 19, "speed_km_per_s": 2.8, "lifetime_ps": 61, "percent_of_heat": 2.4}, {"branch": 2, "at": "q = (1/11, 0, 0)", "equivalent_wavevectors": 4, "frequency_cm-1": 15, "speed_km_per_s": 2.7, "lifetime_ps": 79, "percent_of_heat": 1.9}, {"branch": 1, "at": "q = (1/11, 1/11, 1/7)", "equivalent_wavevectors": 8, "frequency_cm-1": 17, "speed_km_per_s": 2.4, "lifetime_ps": 67, "percent_of_heat": 1.7}, {"branch": 1, "at": "q = (1/11, 0, 1/7)", "equivalent_wavevectors": 8, "frequency_cm-1": 11, "speed_km_per_s": 1.8, "lifetime_ps": 100, "percent_of_heat": 1.7}, {"branch": 3, "at": "q = (0, 0, 1/7)", "equivalent_wavevectors": 2, "frequency_cm-1": 17, "speed_km_per_s": 3.7, "lifetime_ps": 97, "percent_of_heat": 1.7}], "heat_capacity_weighted_anharmonic_linewidth_percent_of_frequency": 2.1, "cubic_forces_at_classical_thermal_displacements_percent_of_harmonic": 25, "four_phonon_percent_of_heat_carrying_phonons_scattering": 14, "tunnelling_percent_of_conductivity": 3}, "structure": {"cell": {"a": 5.729, "c": 10.701}, "sites": [["Mg", "2a", 0, 0, 0], ["Ga", "2b", 0, 0, 0.5], ["Al", "2c", 0, 0.5, 0.25], ["Se", "8g", 0.2335, 0.2419, 0.636]], "relaxed_in": "r²SCAN+rVV10", "starting_structure": "a calculated one, made by putting other elements into a structure from the Materials Project or the Crystallography Open Database and relaxing it with the learned potential PET-OMat"}, "ground_state": {"method": "r²SCAN+rVV10", "program": "dft", "energy_above_hull_meV_per_atom": 1, "magnetic_order": "none"}, "notes_on_the_results": {"notes": ["The conductivity would be 18% higher without four-phonon scattering, and 1% lower in the relaxation-time approximation.", "Our own correction for the longest sound waves, which phono3py's mesh samples poorly, gives 9% of the conductivity.", "The grains' walls are taken to scatter every phonon. The conductivity in grains includes 0.10 W/(m K) of tunnelling, which was calculated again with the walls' scattering added to the modes' widths. The values by axis within one grain include tunnelling.", "By the fitted force constants, the lowest optical mode at Γ is 83 cm⁻¹, with 82% of its kinetic energy on Se; and the lowest mode of the waves that double the cell, at q = (1/2, 0, 1/2), is 47 cm⁻¹, with 70% of its kinetic energy on Se and 18% on Ga. A mode can be low because its atoms are heavy, so these shares needn't show which atom is held most loosely.", "A separate calculation of its harmonic spectrum, by frozen waves, found no imaginary mode at its own wavevectors."]}, "run_times": {"this_property": ["Drawing of randomly displaced supercells: 1 s on 4 vCPUs (AMD EPYC).", "r²SCAN+rVV10 single point, 140 runs: from 6 s (28 atoms, 12 k-points) to 15 s (35 atoms, 12 k-points) on 16 vCPUs, summing to 24 min.", "r²SCAN+rVV10 single point, 70 runs: from 12 s (21 atoms, 9 k-points) to 27 s (28 atoms, 9 k-points) on 4 vCPUs (AMD EPYC), summing to 22 min.", "r²SCAN DFPT permittivity and Born charges with their ground state (7 atoms, 5×5×5 k-mesh, further k-points of its own for the field's response): 15 s on 16 vCPUs (AMD EPYC).", "phono3py and FourPhonon, phonon Boltzmann transport with three-phonon scattering and randomly sampled four-phonon processes, after a fit of force constants to given forces (7 atoms, 1,694 three-phonon q-points): 5.2 min on 16 vCPUs (AMD EPYC).", "Together these used 9.2 vCPU-hours."]}}